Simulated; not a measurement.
{"material": "amorphous Sc₀.₇Al₀.₃O₁.₅ on GaN", "family": "amorphous insulators on GaN and silicon carbide", "design": {"channel": "GaN", "host": "Sc", "guest": "Al", "share": 0.3, "nitrogen": 0}, "what": "one periodic stack of amorphous Sc₀.₇Al₀.₃O₁.₅ and GaN(0001), with two interfaces", "formula": "Al14Ga120Sc32H18N120O78", "method": "Quenched from the melt with the learned potential PET-MAD, and partly relaxed in r²SCAN with the channel's inner planes held. The barriers use this stack's line-up, HSE06 edges for the channel, and dielectric-dependent PBE0 edges for the vibrating glass. The channel is two mirrored halves, whose backs are capped with hydrogen and face each other across a gap.", "check_against_measurements": {"summary": "Barriers for holes were compared with 18 photoemission values from three groups, mostly of simple oxides on GaN. A change of insulator within one group's values was 0.63 eV off, against 1.03 eV for predicting no change, but among the metal oxides alone it was hardly better than predicting no change. Barriers for electrons failed the same check (1.6 eV off, no better than no change), and oxynitrides, the interface's own dipole and the other properties are unchecked.", "properties": {"barrier for holes": {"bar": "missed, with an error in a change of 0.63 eV, where 0.5 was allowed and predicting no change gives 1.03", "least_change_taken_as_resolved": "0.65 eV"}}, "failed": {"barrier for electrons": "an error in a change of 1.63 eV, against a bar of 0.50 and 1.60 for predicting no change"}}, "known_limit": "Against 12 measured cases on GaN and SiC, ten of this method's conduction edges were within about 0.8 eV, as often high as low. MgO's was about 3 eV too low, and that of an oxide of Al and Ti 1.5 eV too high. So a change in the barrier for electrons between insulators was no better than predicting none.", "caveats": ["By our own rule, a cell is partly crystallised if its cations' strongest Bragg peak is over half a perfect crystal's. Glassy ones have 0.15 to 0.4 of it, and some lie between.", "The hybrid's gaps of these glasses can miss those of real films by about 2 eV either way. Silica's is 9.9 eV against a measured 8.9 (Afanas'ev and Stesmans, 2000), and MgO's barriers on GaN are 2.3 eV for holes and 0.1 for electrons, against a measured 1.2 and 2.8 (Supardan and colleagues, 2019)."], "quench_ps": 13.8, "partly_crystallised": false, "strongest_bragg_peak_of_the_cations": 0.212, "barriers_ev": {"electrons": 1.901, "holes": 1.241}, "r2scan_gap_at_one_k_point_ev": 2.326, "largest_force_left_ev_angstrom": 0.098, "structure_from_learned_potential": {"lattice_angstrom": [[9.567, 5.524, 0.0], [-9.567, 5.524, 0.0], [0.0, 0.0, 46.116]], "sites_fractional": [["Ga", 0.0021, 0.5039, 0.6089], ["Ga", 0.1704, 0.837, 0.6078], ["Ga", 0.0024, 0.0016, 0.6065], ["Ga", 0.1713, 0.3379, 0.6073], ["Ga", 0.3368, 0.67, 0.609], ["Ga", 0.337, 0.1687, 0.6077], ["Ga", 0.5051, 0.5054, 0.6085], ["Ga", 0.6715, 0.8363, 0.6076], ["Ga", 0.5031, 0.9989, 0.6078], ["Ga", 0.6734, 0.3386, 0.6094], ["Ga", 0.8385, 0.6719, 0.6086], ["Ga", 0.8369, 0.1665, 0.6062], ["N", 0.1698, 0.669, 0.5948], ["N", 0.3381, 0.0019, 0.5942], ["N", 0.1701, 0.1704, 0.594], ["N", 0.337, 0.5041, 0.5943], ["N", 0.503, 0.8333, 0.5942], ["N", 0.5051, 0.3372, 0.5955], ["N", 0.672, 0.6701, 0.5942], ["N", 0.8359, 0.0008, 0.5929], ["N", 0.6687, 0.1686, 0.5946], ["N", 0.8374, 0.5049, 0.5946], ["N", 0.0044, 0.8355, 0.5937], ["N", 0.0032, 0.3375, 0.5945], ["Ga", 0.1671, 0.6668, 0.5524], ["Ga", 0.3338, 1.0, 0.5519], ["Ga", 0.1671, 0.1672, 0.5518], ["Ga", 0.3341, 0.501, 0.5521], ["Ga", 0.5002, 0.833, 0.552], ["Ga", 0.5011, 0.3341, 0.5526], ["Ga", 0.6676, 0.6671, 0.5521], ["Ga", 0.8334, 0.9997, 0.5513], ["Ga", 0.6665, 0.1671, 0.5522], ["Ga", 0.8339, 0.5007, 0.5523], ["Ga", 0.0003, 0.8331, 0.5518], ["Ga", 0.0007, 0.3344, 0.552], ["N", 0.0, 0.5, 0.5382], ["N", 0.1667, 0.8333, 0.5382], ["N", 0.0, 0.0, 0.5382], ["N", 0.1667, 0.3333, 0.5382], ["N", 0.3333, 0.6667, 0.5382], ["N", 0.3333, 0.1667, 0.5382], ["N", 0.5, 0.5, 0.5382], ["N", 0.6667, 0.8333, 0.5382], ["N", 0.5, 0.0, 0.5382], ["N", 0.6667, 0.3333, 0.5382], ["N", 0.8333, 0.6667, 0.5382], ["N", 0.8333, 0.1667, 0.5382], ["Ga", 0.0, 0.5, 0.4958], ["Ga", 0.1667, 0.8333, 0.4958], ["Ga", 0.0, 0.0, 0.4958], ["Ga", 0.1667, 0.3333, 0.4958], ["Ga", 0.3333, 0.6667, 0.4958], ["Ga", 0.3333, 0.1667, 0.4958], ["Ga", 0.5, 0.5, 0.4958], ["Ga", 0.6667, 0.8333, 0.4958], ["Ga", 0.5, 0.0, 0.4958], ["Ga", 0.6667, 0.3333, 0.4958], ["Ga", 0.8333, 0.6667, 0.4958], ["Ga", 0.8333, 0.1667, 0.4958], ["N", 0.1667, 0.6667, 0.4819], ["N", 0.3333, 1.0, 0.4819], ["N", 0.1667, 0.1667, 0.4819], ["N", 0.3333, 0.5, 0.4819], ["N", 0.5, 0.8333, 0.4819], ["N", 0.5, 0.3333, 0.4819], ["N", 0.6667, 0.6667, 0.4819], ["N", 0.8333, 1.0, 0.4819], ["N", 0.6667, 0.1667, 0.4819], ["N", 0.8333, 0.5, 0.4819], ["N", 0.0, 0.8333, 0.4819], ["N", 1.0, 0.3333, 0.4819], ["Ga", 0.1667, 0.6667, 0.4395], ["Ga", 0.3333, 1.0, 0.4395], ["Ga", 0.1667, 0.1667, 0.4395], ["Ga", 0.3333, 0.5, 0.4395], ["Ga", 0.5, 0.8333, 0.4395], ["Ga", 0.5, 0.3333, 0.4395], ["Ga", 0.6667, 0.6667, 0.4395], ["Ga", 0.8333, 1.0, 0.4395], ["Ga", 0.6667, 0.1667, 0.4395], ["Ga", 0.8333, 0.5, 0.4395], ["Ga", 0.0, 0.8333, 0.4395], ["Ga", 1.0, 0.3333, 0.4395], ["N", 0.0, 0.5, 0.4256], ["N", 0.1667, 0.8333, 0.4256], ["N", 0.0, 0.0, 0.4256], ["N", 0.1667, 0.3333, 0.4256], ["N", 0.3333, 0.6667, 0.4256], ["N", 0.3333, 0.1667, 0.4256], ["N", 0.5, 0.5, 0.4256], ["N", 0.6667, 0.8333, 0.4256], ["N", 0.5, 0.0, 0.4256], ["N", 0.6667, 0.3333, 0.4256], ["N", 0.8333, 0.6667, 0.4256], ["N", 0.8333, 0.1667, 0.4256], ["Ga", 0.0, 0.5, 0.3831], ["Ga", 0.1667, 0.8333, 0.3831], ["Ga", 0.0, 0.0, 0.3831], ["Ga", 0.1667, 0.3333, 0.3831], ["Ga", 0.3333, 0.6667, 0.3831], ["Ga", 0.3333, 0.1667, 0.3831], ["Ga", 0.5, 0.5, 0.3831], ["Ga", 0.6667, 0.8333, 0.3831], ["Ga", 0.5, 0.0, 0.3831], ["Ga", 0.6667, 0.3333, 0.3831], ["Ga", 0.8333, 0.6667, 0.3831], ["Ga", 0.8333, 0.1667, 0.3831], ["N", 0.1667, 0.6667, 0.3693], ["N", 0.3333, 1.0, 0.3693], ["N", 0.1667, 0.1667, 0.3693], ["N", 0.3333, 0.5, 0.3693], ["N", 0.5, 0.8333, 0.3693], ["N", 0.5, 0.3333, 0.3693], ["N", 0.6667, 0.6667, 0.3693], ["N", 0.8333, 1.0, 0.3693], ["N", 0.6667, 0.1667, 0.3693], ["N", 0.8333, 0.5, 0.3693], ["N", 0.0, 0.8333, 0.3693], ["N", 1.0, 0.3333, 0.3693], ["H", 0.3333, 1.0, 0.3471], ["H", 0.1667, 0.1667, 0.3471], ["H", 0.3333, 0.5, 0.3471], ["H", 0.5, 0.8333, 0.3471], ["H", 0.6667, 0.6667, 0.3471], ["H", 0.6667, 0.1667, 0.3471], ["H", 0.8333, 0.5, 0.3471], ["H", 0.0, 0.8333, 0.3471], ["H", 1.0, 0.3333, 0.3471], ["Ga", 0.0039, 0.501, 0.0015], ["Ga", 0.1669, 0.8314, 0.9982], ["Ga", 0.0019, 0.0023, 0.9989], ["Ga", 0.1663, 0.3327, 0.001], ["Ga", 0.3331, 0.668, 0.0002], ["Ga", 0.3318, 0.1638, 0.0006], ["Ga", 0.5008, 0.5024, 0.0002], ["Ga", 0.6681, 0.8356, 0.0011], ["Ga", 0.4993, 0.0025, 0.9983], ["Ga", 0.6676, 0.3357, 0.9993], ["Ga", 0.8351, 0.6694, 0.9999], ["Ga", 0.8345, 0.1665, 0.9996], ["N", 0.168, 0.6676, 0.0142], ["N", 0.3322, 0.9981, 0.0136], ["N", 0.1667, 0.1667, 0.0143], ["N", 0.3334, 0.5009, 0.0142], ["N", 0.5004, 0.8366, 0.0133], ["N", 0.5002, 0.3346, 0.0131], ["N", 0.6673, 0.6665, 0.0142], ["N", 0.834, 0.0017, 0.014], ["N", 0.6674, 0.1682, 0.0132], ["N", 0.8358, 0.5021, 0.0135], ["N", 0.0028, 0.8346, 0.0133], ["N", 0.9999, 0.3328, 0.0142], ["Ga", 0.1672, 0.6675, 0.0564], ["Ga", 0.3332, 0.9992, 0.0559], ["Ga", 0.1664, 0.1662, 0.0563], ["Ga", 0.3334, 0.5002, 0.0564], ["Ga", 0.5001, 0.8343, 0.0559], ["Ga", 0.5002, 0.3335, 0.056], ["Ga", 0.6669, 0.6665, 0.0564], ["Ga", 0.8339, 0.0005, 0.0562], ["Ga", 0.6666, 0.1665, 0.0557], ["Ga", 0.8335, 0.5003, 0.0561], ["Ga", 0.001, 0.8338, 0.0557], ["Ga", 0.9998, 0.3329, 0.0565], ["N", 0.0, 0.5, 0.0702], ["N", 0.1667, 0.8333, 0.0702], ["N", 0.0, 0.0, 0.0702], ["N", 0.1667, 0.3333, 0.0702], ["N", 0.3333, 0.6667, 0.0702], ["N", 0.3333, 0.1667, 0.0702], ["N", 0.5, 0.5, 0.0702], ["N", 0.6667, 0.8333, 0.0702], ["N", 0.5, 0.0, 0.0702], ["N", 0.6667, 0.3333, 0.0702], ["N", 0.8333, 0.6667, 0.0702], ["N", 0.8333, 0.1667, 0.0702], ["Ga", 0.0, 0.5, 0.1126], ["Ga", 0.1667, 0.8333, 0.1126], ["Ga", 0.0, 0.0, 0.1126], ["Ga", 0.1667, 0.3333, 0.1126], ["Ga", 0.3333, 0.6667, 0.1126], ["Ga", 0.3333, 0.1667, 0.1126], ["Ga", 0.5, 0.5, 0.1126], ["Ga", 0.6667, 0.8333, 0.1126], ["Ga", 0.5, 0.0, 0.1126], ["Ga", 0.6667, 0.3333, 0.1126], ["Ga", 0.8333, 0.6667, 0.1126], ["Ga", 0.8333, 0.1667, 0.1126], ["N", 0.1667, 0.6667, 0.1265], ["N", 0.3333, 1.0, 0.1265], ["N", 0.1667, 0.1667, 0.1265], ["N", 0.3333, 0.5, 0.1265], ["N", 0.5, 0.8333, 0.1265], ["N", 0.5, 0.3333, 0.1265], ["N", 0.6667, 0.6667, 0.1265], ["N", 0.8333, 1.0, 0.1265], ["N", 0.6667, 0.1667, 0.1265], ["N", 0.8333, 0.5, 0.1265], ["N", 0.0, 0.8333, 0.1265], ["N", 1.0, 0.3333, 0.1265], ["Ga", 0.1667, 0.6667, 0.169], ["Ga", 0.3333, 1.0, 0.169], ["Ga", 0.1667, 0.1667, 0.169], ["Ga", 0.3333, 0.5, 0.169], ["Ga", 0.5, 0.8333, 0.169], ["Ga", 0.5, 0.3333, 0.169], ["Ga", 0.6667, 0.6667, 0.169], ["Ga", 0.8333, 1.0, 0.169], ["Ga", 0.6667, 0.1667, 0.169], ["Ga", 0.8333, 0.5, 0.169], ["Ga", 0.0, 0.8333, 0.169], ["Ga", 1.0, 0.3333, 0.169], ["N", 0.0, 0.5, 0.1828], ["N", 0.1667, 0.8333, 0.1828], ["N", 0.0, 0.0, 0.1828], ["N", 0.1667, 0.3333, 0.1828], ["N", 0.3333, 0.6667, 0.1828], ["N", 0.3333, 0.1667, 0.1828], ["N", 0.5, 0.5, 0.1828], ["N", 0.6667, 0.8333, 0.1828], ["N", 0.5, 0.0, 0.1828], ["N", 0.6667, 0.3333, 0.1828], ["N", 0.8333, 0.6667, 0.1828], ["N", 0.8333, 0.1667, 0.1828], ["Ga", 0.0, 0.5, 0.2253], ["Ga", 0.1667, 0.8333, 0.2253], ["Ga", 0.0, 0.0, 0.2253], ["Ga", 0.1667, 0.3333, 0.2253], ["Ga", 0.3333, 0.6667, 0.2253], ["Ga", 0.3333, 0.1667, 0.2253], ["Ga", 0.5, 0.5, 0.2253], ["Ga", 0.6667, 0.8333, 0.2253], ["Ga", 0.5, 0.0, 0.2253], ["Ga", 0.6667, 0.3333, 0.2253], ["Ga", 0.8333, 0.6667, 0.2253], ["Ga", 0.8333, 0.1667, 0.2253], ["N", 0.1667, 0.6667, 0.2392], ["N", 0.3333, 1.0, 0.2392], ["N", 0.1667, 0.1667, 0.2392], ["N", 0.3333, 0.5, 0.2392], ["N", 0.5, 0.8333, 0.2392], ["N", 0.5, 0.3333, 0.2392], ["N", 0.6667, 0.6667, 0.2392], ["N", 0.8333, 1.0, 0.2392], ["N", 0.6667, 0.1667, 0.2392], ["N", 0.8333, 0.5, 0.2392], ["N", 0.0, 0.8333, 0.2392], ["N", 1.0, 0.3333, 0.2392], ["H", 0.3333, 1.0, 0.2613], ["H", 0.1667, 0.1667, 0.2613], ["H", 0.3333, 0.5, 0.2613], ["H", 0.5, 0.8333, 0.2613], ["H", 0.6667, 0.6667, 0.2613], ["H", 0.6667, 0.1667, 0.2613], ["H", 0.8333, 0.5, 0.2613], ["H", 0.0, 0.8333, 0.2613], ["H", 1.0, 0.3333, 0.2613], ["O", 0.9372, 0.9159, 0.8334], ["O", 0.3393, 0.3478, 0.6944], ["O", 0.0873, 0.5263, 0.8038], ["Al", 0.0004, 0.4608, 0.7277], ["O", 0.0194, 0.2389, 0.8014], ["Sc", 0.9256, 0.663, 0.745], ["O", 0.1631, 0.3274, 0.9605], ["O", 0.7091, 0.345, 0.6485], ["O", 0.3741, 0.7234, 0.7499], ["O", 0.184, 0.1287, 0.7402], ["Al", 0.8456, 0.0026, 0.6681], ["O", 0.4835, 0.0874, 0.8473], ["O", 0.3241, 0.1625, 0.9605], ["O", 0.6189, 0.0831, 0.9005], ["O", 0.8377, 0.2819, 0.696], ["Al", 0.0145, 0.9921, 0.7199], ["O", 0.1666, 0.8547, 0.7921], ["O", 0.1803, 0.3474, 0.6482], ["O", 0.3453, 0.6688, 0.9599], ["O", 0.3383, 0.972, 0.7481], ["O", 0.27, 0.3018, 0.9009], ["O", 0.9143, 0.0482, 0.7427], ["O", 0.8488, 0.6877, 0.649], ["Sc", 0.2152, 0.7028, 0.7811], ["O", 0.6891, 0.352, 0.9593], ["O", 0.3253, 0.838, 0.9074], ["O", 0.6815, 0.8538, 0.6479], ["Sc", 0.8619, 0.5183, 0.9402], ["Sc", 0.3348, 0.0092, 0.6739], ["Sc", 0.8513, 0.4585, 0.8705], ["Sc", 0.0431, 0.8056, 0.8863], ["Sc", 0.8348, 0.511, 0.6786], ["O", 0.1656, 0.8397, 0.6483], ["Sc", 0.1671, 0.6748, 0.6747], ["O", 0.1887, 0.1137, 0.794], ["Al", 0.5484, 0.1711, 0.8808], ["O", 0.8668, 0.8267, 0.8976], ["O", 0.4807, 0.5093, 0.959], ["Sc", 0.3989, 0.2944, 0.7795], ["Sc", 0.8394, 0.8381, 0.9404], ["O", 0.3298, 0.5341, 0.8549], ["Sc", 0.5161, 0.8732, 0.8946], ["O", 0.8404, 0.6403, 0.7861], ["O", 0.6681, 0.5209, 0.6943], ["Sc", 0.9843, 0.763, 0.8203], ["Sc", 0.3199, 0.9957, 0.9353], ["Sc", 0.6825, 0.1844, 0.9393], ["Al", 0.2196, 0.4089, 0.8808], ["Al", 0.4215, 0.8856, 0.7324], ["O", 0.1259, 0.4957, 0.6986], ["Sc", 0.3604, 0.5198, 0.6732], ["O", 0.4247, 0.1693, 0.9044], ["O", 0.6914, 0.9981, 0.6898], ["O", 0.2823, 0.4121, 0.7757], ["Al", 0.268, 0.147, 0.889], ["O", 0.5029, 0.0317, 0.9585], ["O", 0.5083, 0.1681, 0.6908], ["Al", 0.1888, 0.985, 0.7624], ["O", 0.8698, 0.8676, 0.6919], ["O", 0.0106, 0.7017, 0.6908], ["O", 0.5189, 0.7138, 0.9109], ["Al", 0.5348, 0.1389, 0.7624], ["O", 0.0805, 0.6185, 0.7495], ["O", 0.659, 0.8094, 0.9611], ["Al", 0.4098, 0.6008, 0.7683], ["O", 0.842, 0.1828, 0.959], ["O", 0.1879, 0.8205, 0.9585], ["O", 0.8536, 0.4844, 0.7223], ["Al", 0.4986, 0.673, 0.9469], ["Sc", 0.003, 0.3267, 0.6704], ["Sc", 0.6706, 0.1675, 0.6698], ["O", 0.4362, 0.1335, 0.7944], ["O", 0.5902, 0.0333, 0.7417], ["Sc", 0.2956, 0.0161, 0.8272], ["O", 0.3403, 0.683, 0.6497], ["Sc", 0.6786, 0.687, 0.6749], ["O", 0.15, 0.8431, 0.8483], ["O", 0.2425, 0.1353, 0.8515], ["O", 0.5613, 0.593, 0.7673], ["Sc", 0.0861, 0.217, 0.7616], ["O", 0.9662, 0.3143, 0.7491], ["O", 0.8454, 0.3561, 0.9134], ["O", 0.3209, 0.1501, 0.6471], ["O", 0.9968, 0.1471, 0.6898], ["O", 0.8353, 0.3616, 0.8326], ["O", 0.6505, 0.6685, 0.8265], ["Sc", 0.7762, 0.7966, 0.8593], ["O", 0.0274, 0.8691, 0.7436], ["Sc", 0.3257, 0.3248, 0.9431], ["O", 0.0205, 0.506, 0.9601], ["Sc", 0.7956, 0.1196, 0.7268], ["O", 0.1634, 0.9881, 0.9067], ["Sc", 0.1859, 0.1829, 0.6718], ["O", 0.9905, 0.9901, 0.6462], ["O", 0.0098, 0.5068, 0.6495], ["Sc", 0.6203, 0.2683, 0.8223], ["Sc", 0.9032, 0.3356, 0.7943], ["O", 0.5052, 0.9868, 0.6484], ["O", 0.5133, 0.698, 0.691], ["O", 0.3732, 0.8514, 0.6947], ["O", 0.5618, 0.4028, 0.8059], ["Al", 0.6626, 0.5808, 0.7953], ["Sc", 0.0115, 0.3436, 0.9371], ["O", 0.5078, 0.2764, 0.7469], ["Sc", 0.0749, 0.1238, 0.8296], ["O", 0.1104, 0.298, 0.8527], ["Al", 0.5204, 0.8474, 0.6719], ["O", 0.1445, 0.9941, 0.6902], ["O", 0.8355, 0.6698, 0.9593], ["Sc", 0.5082, 0.3363, 0.7064], ["O", 0.9819, 0.9915, 0.9601], ["O", 0.6996, 0.2337, 0.7833], ["O", 0.6502, 0.343, 0.8681], ["O", 0.3659, 0.6557, 0.802], ["O", 0.8448, 0.1544, 0.6461], ["O", 0.004, 0.6345, 0.908], ["Al", 0.0047, 0.8418, 0.669], ["O", 0.8781, 0.6527, 0.8557], ["Sc", 0.1971, 0.4433, 0.8178], ["Sc", 0.1977, 0.6719, 0.9309], ["Sc", 0.49, 0.6898, 0.8362], ["O", 0.6177, 0.852, 0.8594], ["O", 0.1567, 0.4759, 0.9081], ["O", 0.5128, 0.539, 0.6474]]}, "structure_after_r2scan": {"lattice_angstrom": [[9.567, 5.524, 0.0], [-9.567, 5.524, 0.0], [0.0, 0.0, 46.116]], "sites_fractional": [["Ga", 0.9994, 0.5014, 0.6091], ["Ga", 0.167, 0.8343, 0.6083], ["Ga", 0.9996, 0.9992, 0.6068], ["Ga", 0.1683, 0.3354, 0.6077], ["Ga", 0.3336, 0.6676, 0.6093], ["Ga", 0.3338, 0.166, 0.6082], ["Ga", 0.5024, 0.5034, 0.6082], ["Ga", 0.6687, 0.8343, 0.6076], ["Ga", 0.4996, 0.9962, 0.6081], ["Ga", 0.6708, 0.3358, 0.6096], ["Ga", 0.8356, 0.6696, 0.6085], ["Ga", 0.8336, 0.1639, 0.6067], ["N", 0.1672, 0.667, 0.5951], ["N", 0.335, 0.9993, 0.5945], ["N", 0.1676, 0.1684, 0.5943], ["N", 0.3339, 0.5019, 0.5945], ["N", 0.5001, 0.8312, 0.5944], ["N", 0.5024, 0.3346, 0.5956], ["N", 0.6698, 0.6686, 0.5941], ["N", 0.8336, 0.9991, 0.5931], ["N", 0.6658, 0.1659, 0.5949], ["N", 0.8347, 0.5025, 0.5948], ["N", 0.0019, 0.8336, 0.5939], ["N", 0.0004, 0.3349, 0.5948], ["Ga", 0.1668, 0.6667, 0.5526], ["Ga", 0.3335, 0.9997, 0.5522], ["Ga", 0.1669, 0.1671, 0.552], ["Ga", 0.3335, 0.5007, 0.5523], ["Ga", 0.4998, 0.8328, 0.5522], ["Ga", 0.5007, 0.3337, 0.5527], ["Ga", 0.6675, 0.6671, 0.5521], ["Ga", 0.8332, 0.9996, 0.5514], ["Ga", 0.6661, 0.1667, 0.5524], ["Ga", 0.8336, 0.5005, 0.5525], ["Ga", 0.0001, 0.8329, 0.5519], ["Ga", 0.0003, 0.334, 0.5522], ["N", 0.0, 0.5, 0.5382], ["N", 0.1667, 0.8333, 0.5382], ["N", 0.0, 0.0, 0.5382], ["N", 0.1667, 0.3333, 0.5382], ["N", 0.3333, 0.6667, 0.5382], ["N", 0.3333, 0.1667, 0.5382], ["N", 0.5, 0.5, 0.5382], ["N", 0.6667, 0.8333, 0.5382], ["N", 0.5, 0.0, 0.5382], ["N", 0.6667, 0.3333, 0.5382], ["N", 0.8333, 0.6667, 0.5382], ["N", 0.8333, 0.1667, 0.5382], ["Ga", 0.0, 0.5, 0.4958], ["Ga", 0.1667, 0.8333, 0.4958], ["Ga", 0.0, 0.0, 0.4958], ["Ga", 0.1667, 0.3333, 0.4958], ["Ga", 0.3333, 0.6667, 0.4958], ["Ga", 0.3333, 0.1667, 0.4958], ["Ga", 0.5, 0.5, 0.4958], ["Ga", 0.6667, 0.8333, 0.4958], ["Ga", 0.5, 0.0, 0.4958], ["Ga", 0.6667, 0.3333, 0.4958], ["Ga", 0.8333, 0.6667, 0.4958], ["Ga", 0.8333, 0.1667, 0.4958], ["N", 0.1667, 0.6667, 0.4819], ["N", 0.3333, 1.0, 0.4819], ["N", 0.1667, 0.1667, 0.4819], ["N", 0.3333, 0.5, 0.4819], ["N", 0.5, 0.8333, 0.4819], ["N", 0.5, 0.3333, 0.4819], ["N", 0.6667, 0.6667, 0.4819], ["N", 0.8333, 1.0, 0.4819], ["N", 0.6667, 0.1667, 0.4819], ["N", 0.8333, 0.5, 0.4819], ["N", 0.0, 0.8333, 0.4819], ["N", 1.0, 0.3333, 0.4819], ["Ga", 0.1667, 0.6667, 0.4395], ["Ga", 0.3333, 1.0, 0.4395], ["Ga", 0.1667, 0.1667, 0.4395], ["Ga", 0.3333, 0.5, 0.4395], ["Ga", 0.5, 0.8333, 0.4395], ["Ga", 0.5, 0.3333, 0.4395], ["Ga", 0.6667, 0.6667, 0.4395], ["Ga", 0.8333, 1.0, 0.4395], ["Ga", 0.6667, 0.1667, 0.4395], ["Ga", 0.8333, 0.5, 0.4395], ["Ga", 0.0, 0.8333, 0.4395], ["Ga", 1.0, 0.3333, 0.4395], ["N", 0.0, 0.5, 0.4256], ["N", 0.1667, 0.8333, 0.4256], ["N", 0.0, 0.0, 0.4256], ["N", 0.1667, 0.3333, 0.4256], ["N", 0.3333, 0.6667, 0.4256], ["N", 0.3333, 0.1667, 0.4256], ["N", 0.5, 0.5, 0.4256], ["N", 0.6667, 0.8333, 0.4256], ["N", 0.5, 0.0, 0.4256], ["N", 0.6667, 0.3333, 0.4256], ["N", 0.8333, 0.6667, 0.4256], ["N", 0.8333, 0.1667, 0.4256], ["Ga", 0.0, 0.5, 0.3831], ["Ga", 0.1667, 0.8333, 0.3831], ["Ga", 0.0, 0.0, 0.3831], ["Ga", 0.1667, 0.3333, 0.3831], ["Ga", 0.3333, 0.6667, 0.3831], ["Ga", 0.3333, 0.1667, 0.3831], ["Ga", 0.5, 0.5, 0.3831], ["Ga", 0.6667, 0.8333, 0.3831], ["Ga", 0.5, 0.0, 0.3831], ["Ga", 0.6667, 0.3333, 0.3831], ["Ga", 0.8333, 0.6667, 0.3831], ["Ga", 0.8333, 0.1667, 0.3831], ["N", 0.1667, 0.6667, 0.3693], ["N", 0.3333, 1.0, 0.3693], ["N", 0.1667, 0.1667, 0.3693], ["N", 0.3333, 0.5, 0.3693], ["N", 0.5, 0.8333, 0.3693], ["N", 0.5, 0.3333, 0.3693], ["N", 0.6667, 0.6667, 0.3693], ["N", 0.8333, 1.0, 0.3693], ["N", 0.6667, 0.1667, 0.3693], ["N", 0.8333, 0.5, 0.3693], ["N", 0.0, 0.8333, 0.3693], ["N", 1.0, 0.3333, 0.3693], ["H", 0.3333, 1.0, 0.3471], ["H", 0.1667, 0.1667, 0.3471], ["H", 0.3333, 0.5, 0.3471], ["H", 0.5, 0.8333, 0.3471], ["H", 0.6667, 0.6667, 0.3471], ["H", 0.6667, 0.1667, 0.3471], ["H", 0.8333, 0.5, 0.3471], ["H", 0.0, 0.8333, 0.3471], ["H", 1.0, 0.3333, 0.3471], ["Ga", 0.0015, 0.4992, 0.0015], ["Ga", 0.1648, 0.8294, 0.9988], ["Ga", 0.9991, 0.0001, 0.9991], ["Ga", 0.1639, 0.3311, 0.0011], ["Ga", 0.3309, 0.666, 0.0003], ["Ga", 0.3293, 0.162, 0.0008], ["Ga", 0.4983, 0.4999, 0.0003], ["Ga", 0.6655, 0.8332, 0.0013], ["Ga", 0.4971, 0.0013, 0.9985], ["Ga", 0.6658, 0.3343, 0.9998], ["Ga", 0.833, 0.6679, 0.0003], ["Ga", 0.8316, 0.1645, 0.9996], ["N", 0.1661, 0.6653, 0.0144], ["N", 0.3303, 0.9967, 0.0139], ["N", 0.1643, 0.1651, 0.0144], ["N", 0.3315, 0.4992, 0.0143], ["N", 0.4982, 0.8351, 0.0135], ["N", 0.4982, 0.3329, 0.0133], ["N", 0.665, 0.6644, 0.0143], ["N", 0.8314, 0.9999, 0.0141], ["N", 0.6655, 0.1668, 0.0135], ["N", 0.8343, 0.5009, 0.0137], ["N", 0.0009, 0.8331, 0.0135], ["N", 0.9976, 0.3311, 0.0142], ["Ga", 0.167, 0.6672, 0.0564], ["Ga", 0.333, 0.9992, 0.056], ["Ga", 0.166, 0.1661, 0.0563], ["Ga", 0.3331, 0.5, 0.0564], ["Ga", 0.4997, 0.8342, 0.0559], ["Ga", 0.4999, 0.3334, 0.056], ["Ga", 0.6666, 0.6662, 0.0564], ["Ga", 0.8335, 0.0004, 0.0562], ["Ga", 0.6664, 0.1663, 0.0558], ["Ga", 0.8334, 0.5003, 0.0562], ["Ga", 0.0007, 0.8337, 0.0558], ["Ga", 0.9995, 0.3327, 0.0564], ["N", 0.0, 0.5, 0.0702], ["N", 0.1667, 0.8333, 0.0702], ["N", 0.0, 0.0, 0.0702], ["N", 0.1667, 0.3333, 0.0702], ["N", 0.3333, 0.6667, 0.0702], ["N", 0.3333, 0.1667, 0.0702], ["N", 0.5, 0.5, 0.0702], ["N", 0.6667, 0.8333, 0.0702], ["N", 0.5, 0.0, 0.0702], ["N", 0.6667, 0.3333, 0.0702], ["N", 0.8333, 0.6667, 0.0702], ["N", 0.8333, 0.1667, 0.0702], ["Ga", 0.0, 0.5, 0.1126], ["Ga", 0.1667, 0.8333, 0.1126], ["Ga", 0.0, 0.0, 0.1126], ["Ga", 0.1667, 0.3333, 0.1126], ["Ga", 0.3333, 0.6667, 0.1126], ["Ga", 0.3333, 0.1667, 0.1126], ["Ga", 0.5, 0.5, 0.1126], ["Ga", 0.6667, 0.8333, 0.1126], ["Ga", 0.5, 0.0, 0.1126], ["Ga", 0.6667, 0.3333, 0.1126], ["Ga", 0.8333, 0.6667, 0.1126], ["Ga", 0.8333, 0.1667, 0.1126], ["N", 0.1667, 0.6667, 0.1265], ["N", 0.3333, 1.0, 0.1265], ["N", 0.1667, 0.1667, 0.1265], ["N", 0.3333, 0.5, 0.1265], ["N", 0.5, 0.8333, 0.1265], ["N", 0.5, 0.3333, 0.1265], ["N", 0.6667, 0.6667, 0.1265], ["N", 0.8333, 1.0, 0.1265], ["N", 0.6667, 0.1667, 0.1265], ["N", 0.8333, 0.5, 0.1265], ["N", 0.0, 0.8333, 0.1265], ["N", 1.0, 0.3333, 0.1265], ["Ga", 0.1667, 0.6667, 0.169], ["Ga", 0.3333, 1.0, 0.169], ["Ga", 0.1667, 0.1667, 0.169], ["Ga", 0.3333, 0.5, 0.169], ["Ga", 0.5, 0.8333, 0.169], ["Ga", 0.5, 0.3333, 0.169], ["Ga", 0.6667, 0.6667, 0.169], ["Ga", 0.8333, 1.0, 0.169], ["Ga", 0.6667, 0.1667, 0.169], ["Ga", 0.8333, 0.5, 0.169], ["Ga", 0.0, 0.8333, 0.169], ["Ga", 1.0, 0.3333, 0.169], ["N", 0.0, 0.5, 0.1828], ["N", 0.1667, 0.8333, 0.1828], ["N", 0.0, 0.0, 0.1828], ["N", 0.1667, 0.3333, 0.1828], ["N", 0.3333, 0.6667, 0.1828], ["N", 0.3333, 0.1667, 0.1828], ["N", 0.5, 0.5, 0.1828], ["N", 0.6667, 0.8333, 0.1828], ["N", 0.5, 0.0, 0.1828], ["N", 0.6667, 0.3333, 0.1828], ["N", 0.8333, 0.6667, 0.1828], ["N", 0.8333, 0.1667, 0.1828], ["Ga", 0.0, 0.5, 0.2253], ["Ga", 0.1667, 0.8333, 0.2253], ["Ga", 0.0, 0.0, 0.2253], ["Ga", 0.1667, 0.3333, 0.2253], ["Ga", 0.3333, 0.6667, 0.2253], ["Ga", 0.3333, 0.1667, 0.2253], ["Ga", 0.5, 0.5, 0.2253], ["Ga", 0.6667, 0.8333, 0.2253], ["Ga", 0.5, 0.0, 0.2253], ["Ga", 0.6667, 0.3333, 0.2253], ["Ga", 0.8333, 0.6667, 0.2253], ["Ga", 0.8333, 0.1667, 0.2253], ["N", 0.1667, 0.6667, 0.2392], ["N", 0.3333, 1.0, 0.2392], ["N", 0.1667, 0.1667, 0.2392], ["N", 0.3333, 0.5, 0.2392], ["N", 0.5, 0.8333, 0.2392], ["N", 0.5, 0.3333, 0.2392], ["N", 0.6667, 0.6667, 0.2392], ["N", 0.8333, 1.0, 0.2392], ["N", 0.6667, 0.1667, 0.2392], ["N", 0.8333, 0.5, 0.2392], ["N", 0.0, 0.8333, 0.2392], ["N", 1.0, 0.3333, 0.2392], ["H", 0.3333, 1.0, 0.2613], ["H", 0.1667, 0.1667, 0.2613], ["H", 0.3333, 0.5, 0.2613], ["H", 0.5, 0.8333, 0.2613], ["H", 0.6667, 0.6667, 0.2613], ["H", 0.6667, 0.1667, 0.2613], ["H", 0.8333, 0.5, 0.2613], ["H", 0.0, 0.8333, 0.2613], ["H", 1.0, 0.3333, 0.2613], ["O", 0.9197, 0.8992, 0.8347], ["O", 0.3339, 0.3412, 0.6944], ["O", 0.0653, 0.5103, 0.805], ["Al", 0.971, 0.4382, 0.7271], ["O", 0.0001, 0.225, 0.8022], ["Sc", 0.9051, 0.6486, 0.7452], ["O", 0.1562, 0.3235, 0.9608], ["O", 0.7028, 0.3386, 0.6489], ["O", 0.3513, 0.7072, 0.7502], ["O", 0.1675, 0.1166, 0.7414], ["Al", 0.8381, 0.9972, 0.6683], ["O", 0.4625, 0.0701, 0.8478], ["O", 0.3166, 0.1578, 0.9609], ["O", 0.6079, 0.0759, 0.9005], ["O", 0.8309, 0.2737, 0.6975], ["Al", 0.0015, 0.9825, 0.7202], ["O", 0.1442, 0.8372, 0.7923], ["O", 0.1741, 0.3425, 0.6486], ["O", 0.3399, 0.6637, 0.9602], ["O", 0.32, 0.9583, 0.7488], ["O", 0.2531, 0.2883, 0.9012], ["O", 0.8971, 0.0345, 0.7428], ["O", 0.8426, 0.6832, 0.649], ["Sc", 0.1909, 0.6834, 0.7812], ["O", 0.686, 0.3492, 0.96], ["O", 0.3206, 0.833, 0.9085], ["O", 0.6751, 0.8504, 0.6479], ["Sc", 0.8561, 0.5152, 0.9401], ["Sc", 0.3267, 0.0028, 0.6744], ["Sc", 0.8299, 0.4417, 0.8701], ["Sc", 0.0273, 0.795, 0.8863], ["Sc", 0.8243, 0.5079, 0.678], ["O", 0.1567, 0.8328, 0.6488], ["Sc", 0.1565, 0.6661, 0.6755], ["O", 0.1662, 0.0961, 0.7949], ["Al", 0.5302, 0.1565, 0.8808], ["O", 0.8521, 0.814, 0.898], ["O", 0.473, 0.503, 0.9593], ["Sc", 0.3758, 0.2768, 0.7797], ["Sc", 0.8319, 0.832, 0.9406], ["O", 0.315, 0.5203, 0.8549], ["Sc", 0.5075, 0.8655, 0.8944], ["O", 0.8196, 0.6243, 0.7864], ["O", 0.6578, 0.518, 0.6938], ["Sc", 0.9629, 0.7454, 0.8207], ["Sc", 0.3104, 0.9882, 0.9358], ["Sc", 0.6745, 0.1815, 0.939], ["Al", 0.2057, 0.3968, 0.881], ["Al", 0.4024, 0.8709, 0.7331], ["O", 0.1069, 0.4855, 0.6996], ["Sc", 0.3559, 0.5125, 0.6728], ["O", 0.4095, 0.1584, 0.9047], ["O", 0.6809, 0.9905, 0.69], ["O", 0.2615, 0.3958, 0.776], ["Al", 0.251, 0.1333, 0.8895], ["O", 0.4974, 0.0302, 0.959], ["O", 0.5005, 0.1617, 0.6915], ["Al", 0.1692, 0.9695, 0.7629], ["O", 0.8617, 0.8619, 0.6919], ["O", 0.001, 0.6946, 0.6913], ["O", 0.5148, 0.7084, 0.9111], ["Al", 0.5125, 0.1224, 0.7626], ["O", 0.051, 0.5936, 0.7505], ["O", 0.6523, 0.8028, 0.9616], ["Al", 0.3876, 0.5844, 0.7685], ["O", 0.834, 0.1799, 0.9592], ["O", 0.1828, 0.8154, 0.9594], ["O", 0.8301, 0.4716, 0.7216], ["Al", 0.4922, 0.6672, 0.9471], ["Sc", 0.9952, 0.3202, 0.671], ["Sc", 0.6623, 0.1607, 0.6705], ["O", 0.4142, 0.1176, 0.7948], ["O", 0.5707, 0.0171, 0.7425], ["Sc", 0.2738, 0.9983, 0.8276], ["O", 0.3344, 0.6786, 0.6501], ["Sc", 0.6714, 0.684, 0.6747], ["O", 0.131, 0.8237, 0.8483], ["O", 0.2204, 0.1163, 0.8523], ["O", 0.5412, 0.5814, 0.768], ["Sc", 0.0659, 0.2022, 0.7624], ["O", 0.9434, 0.2975, 0.7501], ["O", 0.8363, 0.3516, 0.9133], ["O", 0.312, 0.1424, 0.6474], ["O", 0.9896, 0.1401, 0.6901], ["O", 0.8133, 0.3445, 0.8328], ["O", 0.6316, 0.6506, 0.827], ["Sc", 0.7559, 0.778, 0.8601], ["O", 0.0091, 0.8559, 0.7439], ["Sc", 0.3172, 0.3181, 0.9429], ["O", 0.0132, 0.5006, 0.9603], ["Sc", 0.7768, 0.1051, 0.7281], ["O", 0.1496, 0.9751, 0.9076], ["Sc", 0.178, 0.1759, 0.6724], ["O", 0.984, 0.9849, 0.6464], ["O", 0.0032, 0.5005, 0.6496], ["Sc", 0.5983, 0.2512, 0.8223], ["Sc", 0.8824, 0.3208, 0.7946], ["O", 0.4966, 0.9813, 0.6489], ["O", 0.505, 0.692, 0.6911], ["O", 0.3612, 0.8422, 0.6951], ["O", 0.5402, 0.3866, 0.8059], ["Al", 0.6416, 0.5646, 0.7955], ["Sc", 0.0038, 0.3377, 0.9372], ["O", 0.4895, 0.263, 0.7475], ["Sc", 0.0546, 0.1081, 0.8303], ["O", 0.0931, 0.2849, 0.8537], ["Al", 0.5088, 0.8395, 0.672], ["O", 0.1365, 0.987, 0.6909], ["O", 0.831, 0.666, 0.9598], ["Sc", 0.5027, 0.3314, 0.7074], ["O", 0.974, 0.9856, 0.9605], ["O", 0.6776, 0.217, 0.7835], ["O", 0.6292, 0.3279, 0.8681], ["O", 0.3419, 0.6372, 0.8021], ["O", 0.837, 0.1493, 0.6467], ["O", 0.001, 0.633, 0.9094], ["Al", 0.9979, 0.8361, 0.6691], ["O", 0.8588, 0.6368, 0.8566], ["Sc", 0.177, 0.428, 0.8184], ["Sc", 0.1902, 0.6659, 0.9311], ["Sc", 0.4727, 0.6765, 0.8354], ["O", 0.6002, 0.838, 0.8588], ["O", 0.1487, 0.4687, 0.9084], ["O", 0.5078, 0.5355, 0.647]]}, "definitions": "The barrier for holes is the channel's valence edge less the insulator's, and that for electrons is the insulator's conduction edge less the channel's. By our own rule, the glass's valence edge passes over one filled level for every 20 anions, which in oxides usually puts it 0.2 to 0.7 eV under the highest, and with nitrogen can put it further. Its conduction edge passes over up to as many empty levels that are spread over fewer than ten atoms.", "run_times": ["r²SCAN and HSE06 on the channel's crystal (4 atoms): 11 s on 16 vCPUs (Intel Xeon).", "melt, quench and vibrations of the glass with PET-MAD, 6 runs (110 atoms): 3,512 to 3,776 s each on 4 vCPUs (AMD EPYC).", "r²SCAN relaxation of the glass in the DFT code, 6 runs (110 atoms): 151 to 468 s each on 16 vCPUs (AMD EPYC).", "levels of the glass in the DFT code, once with HSE06 and twice with dielectric-dependent PBE0, 6 runs (110 atoms): 297 to 659 s each on 16 vCPUs (AMD EPYC, Intel Xeon).", "melt and quench of the insulator on the channel with PET-MAD, 10 runs (292 atoms): 882 to 1,529 s each on 16 vCPUs (AMD EPYC, Intel Xeon).", "r²SCAN relaxation of the stack in the DFT code, 10 runs (382 atoms): 391 to 1,156 s each on 16 vCPUs (Intel Xeon)."]}